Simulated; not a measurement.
{"formula": "Ag2HgSiTeS3", "space_group": "Cm", "property": "piezoelectric response", "method": {"name": "r²SCAN+rVV10, from the Berry phases and stresses of strained cells, the Born charges and the vibrations at Γ, at 0 K, with the response to a field in r²SCAN", "program": "dft", "known_error": "In our tests of r²SCAN on three crystals like wurtzite, d₃₃ was 2 to 20% from the measured one, and a soft crystal's coefficients, or those whose electrons' and atoms' parts largely cancel, can be much further off."}, "notes": ["The coefficients are the independent ones of one domain, in Voigt's notation, with x along a and y in the plane of a and b. e is for a held strain, and d for a free crystal. Both change sign in the inverted crystal.", "The values leave out spin–orbit coupling.", "The remaining notes are on the crystal's structure and ground state.", "r²SCAN+rVV10 puts Cu's and Ag's filled d levels too high, so such a compound's gap is typically 0.6 to 1.1 eV too narrow, and can close."], "caution": "Some of these results are doubtful; see the notes after them.", "values": {"largest_longitudinal_e_C_per_m2": 0.46, "largest_longitudinal_d_pC_per_N": 11.4, "largest_shear_d_pC_per_N": 28.7, "size_of_hydrostatic_d_pC_per_N": 4.3, "largest_longitudinal_g_mV_m_per_N": 97.0, "largest_thickness_coupling_k2_percent": 2.0, "largest_shear_thickness_coupling_k2_percent": 8.8, "largest_clamped_film_e31f_C_per_m2": 0.67, "largest_harvesting_figure_GPa": 3.1, "e_C_per_m2": {"e11": -0.12, "e12": 0.34, "e13": 0.24, "e15": 0.35, "e24": -0.61, "e26": 0.08, "e31": 0.23, "e32": 0.08, "e33": 0.08, "e35": 0.02}, "d_pC_per_N": {"d11": -5.0, "d12": 4.0, "d13": 4.7, "d15": 21.1, "d24": -28.1, "d26": 5.7, "d31": 2.9, "d32": 0.6, "d33": -1.2, "d35": 0.9}, "elastic_constants_GPa": {"C11": 94.1, "C12": 30.5, "C13": 46.5, "C22": 68.3, "C23": 40.4, "C33": 63.6, "C44": 21.5, "C55": 16.1, "C66": 9.1, "C15": 0.4, "C25": 1.7, "C35": 0.9, "C46": -0.8}}, "structure": {"cell": {"a": 8.231, "b": 7.89, "c": 7.065, "beta": 124.13}, "sites": [["Ag", "4b", 0, 0.2003, 0], ["Hg", "2a", 0.4474, 0, 0.4881], ["Si", "2a", 0.9356, 0, 0.4558], ["Te", "2a", 0.3026, 0, 0.7521], ["S", "2a", 0.8252, 0, 0.6646], ["S", "4b", 0.3562, 0.2822, 0.2413]], "relaxed_in": "r²SCAN+rVV10", "starting_structure": "a calculated one from the Open Quantum Materials Database"}, "ground_state": {"method": "r²SCAN+rVV10", "program": "dft", "energy_above_hull_meV_per_atom": 68, "magnetic_order": "none"}, "notes_on_the_results": {"notes": ["The longitudinal e is largest in size along (x, y, z) = (−0.17, 0.83, 0.53), at −0.46 C/m². Of that, +0.67 comes from the electrons with the atoms held, and −1.13 from the atoms' shifts.", "A plate's most nearly longitudinal thickness vibration has a coupling k² of up to 2.0%, with the plate's normal along (x, y, z) = (−0.22, 0.82, 0.52). Along it, the static permittivity with the cell held is 17.2, and the stiffness against stretching is 72 GPa. A shear thickness vibration's k² is up to 8.8%, with the normal along b. Its motion is along (x, y, z) = (−0.07, 0.00, 1.00), with an e of 0.61 C/m² in size and a stiffness at zero field of 21.5 GPa. The static permittivity along that normal is 20.4.", "In a film that its substrate holds in the plane, the transverse coefficient e₃₁,f, which is the charge on its faces for a stretch in the plane, is up to 0.67 C/m² in size, with the film's normal along (x, y, z) = (0.00, 0.77, 0.64). With that normal, e₃₁,f is +0.67 C/m² for a stretch along (x, y, z) = (−0.13, −0.64, 0.76), against +0.39 for one across that. Of the +0.67, −0.64 comes from the electrons with the atoms held, and +1.31 from the atoms' shifts. The harvesting figure e₃₁,f²/ε is up to 3.1 GPa, with the normal along (x, y, z) = (−0.03, 0.74, 0.67), where the film's relative permittivity is 16.4.", "In size, the largest longitudinal d is 11.4 pC/N, along (x, y, z) = (−0.13, 0.81, 0.57). The largest voltage coefficient g of a plate with electrodes on its faces, which is d over the free crystal's permittivity, both along its normal, is 97.0 mV m/N, along (x, y, z) = (−0.87, 0.00, 0.48). The largest shear coefficient of any cut is 28.7 pC/N in size, with the field along b, and the shear in a plane that contains the field. The hydrostatic coefficient, which is the polarisation that an equal pressure on all sides gives, is 4.3 pC/N in size.", "The lowest vibration at Γ, at 16 cm⁻¹, is too near zero to tell whether the crystal would distort."]}, "run_times": {"this_property": ["r²SCAN+rVV10 finite-difference Γ-point phonons with their ground state, 2 runs (8 atoms): 2.5 min (200 k-points) and 10 min (768 k-points) on 16 vCPUs (AMD EPYC).", "r²SCAN DFPT permittivity and Born charges with their ground state (8 atoms, 200 k-points, 600-point k-mesh for the density and further k-points of its own for the field's response): 2.4 min on 16 vCPUs (AMD EPYC).", "r²SCAN+rVV10 single point with Berry-phase polarisation, 9 runs (8 atoms, 8×8×8 k-mesh): 39 to 65 s each on 16 vCPUs (AMD EPYC), summing to 7.9 min.", "Together these used 6.2 vCPU-hours."]}}